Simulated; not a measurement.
{"formula": "Ba3MoO6", "space_group": "P2_1/c", "property": "dielectric response", "method": {"name": "r²SCAN perturbation theory, at 0 K", "program": "dft", "known_error": "In our tests against measurements, in r²SCAN, electronic permittivities under 5, in transition metals' compounds, were typically 10% off (4 crystals), and static ones from 20 to 40 were 16% off (20, mostly measured at room temperature)."}, "notes": ["The indices and the reflectance, at normal incidence, hold well below the gap and above the vibrations, and the polarisability is by Clausius and Mossotti's relation. A single permittivity is a mean over directions, and the single index and the reflectance follow from the mean electronic permittivity. The principal indices are listed lowest first, and the birefringence is their spread.", "Tensors have x along a and y in the plane of a and b, and a Born tensor is that of the atom at its site's listed position, with a row for each direction of the field. An element's sites are numbered in the structure's order.", "The listed frequencies are harmonic, at Γ and transverse, with each degenerate set given once. Stability away from Γ wasn't calculated.", "The remaining notes are on the crystal's structure and ground state.", "The gap in r²SCAN is typically 20 to 30% too narrow, by our tests."], "values": {"static_permittivity": 33.7, "electronic_permittivity": 4.46, "ionic_permittivity": 29.3, "refractive_index": 2.11, "principal_refractive_indices": [2.098, 2.116, 2.121], "birefringence": 0.023, "reflectance_below_the_gap": 0.128, "electronic_polarisability_Å3_per_formula_unit": 21.6, "static_permittivity_tensor": [[31.0, 0, 3.2], [0, 32.7, 0], [3.2, 0, 37.4]], "electronic_permittivity_tensor": [[4.48, 0, -0.04], [0, 4.48, 0], [-0.04, 0, 4.42]], "born_charges_e": [{"site": "Ba1", "mean": 3.33, "tensor": [[3.28, -0.33, 0.41], [0.1, 3.41, 0.11], [-0.26, 0.2, 3.3]]}, {"site": "Ba2", "mean": 2.74, "tensor": [[2.83, -0.16, -0.15], [-0.19, 2.76, 0.05], [0.04, 0.19, 2.62]]}, {"site": "Mo", "mean": 7.67, "tensor": [[7.72, -0.19, -0.02], [-0.32, 7.57, -0.18], [-0.22, -0.01, 7.71]]}, {"site": "O1", "mean": -2.76, "tensor": [[-2.11, -0.05, -0.76], [-0.06, -1.75, 0.39], [-0.67, 0.31, -4.42]]}, {"site": "O2", "mean": -2.74, "tensor": [[-3.55, 1.38, 0.34], [1.27, -2.83, -0.18], [0.44, -0.19, -1.82]]}, {"site": "O3", "mean": -2.75, "tensor": [[-2.67, -1.25, 0.37], [-1.32, -3.67, 0.59], [0.43, 0.68, -1.89]]}], "infrared_active_frequencies_cm-1": [55, 58, 62, 81, 84, 90, 92, 111, 112, 114, 120, 129, 151, 156, 157, 192, 206, 211, 218, 242, 273, 308, 318, 324, 348, 351, 399, 463, 467, 476, 487, 495, 540], "permittivity_that_each_adds": [2.13, 0.0, 0.84, 0.02, 1.95, 0.31, 2.76, 0.36, 2.86, 1.85, 2.57, 4.56, 0.68, 0.36, 0.81, 0.02, 0.05, 0.05, 0.12, 0.12, 0.01, 1.44, 1.49, 1.43, 0.19, 0.08, 0.0, 0.31, 0.63, 0.63, 0.16, 0.48, 0.0], "other_optical_frequencies_cm-1": [69, 75, 83, 96, 100, 110, 120, 139, 151, 196, 217, 378, 394, 403, 407, 409, 436, 489, 511, 511, 596, 751, 754], "highest_polar_longitudinal_frequency_cm-1": 668}, "structure": {"cell": {"a": 6.138, "b": 6.291, "c": 10.621, "beta": 124.56}, "sites": [["Ba", "2a", 0, 0, 0], ["Ba", "4e", 0.259, 0.0399, 0.7477], ["Mo", "2d", 0.5, 0, 0.5], ["O", "4e", 0.2007, 0.0384, 0.2911], ["O", "4e", 0.2896, 0.6749, 0.0413], ["O", "4e", 0.3901, 0.251, 0.0583]], "relaxed_in": "r²SCAN", "starting_structure": "a calculated one from the Alexandria database"}, "ground_state": {"method": "r²SCAN", "program": "dft", "energy_above_hull_meV_per_atom": 23, "magnetic_order": "none"}, "notes_on_the_results": {"notes": ["Of the 29.3 that the ions add to the mean permittivity, 4.56 comes from the vibration at 129 cm⁻¹ (kinetic energy 44% O, 38% Ba and 17% Mo), 2.86 from that at 112 cm⁻¹ (58% Ba and 33% O) and 2.76 from that at 92 cm⁻¹ (66% Ba, 24% O and 10% Mo). The lowest vibration that adds 0.1 or more is at 55 cm⁻¹ (88% Ba and 11% O), and adds 2.13. The polar vibrations' mean frequency, weighted by what each adds and taken over inverse squares, is 107 cm⁻¹.", "The lowest optical vibration's kinetic energy is 88% Ba and 11% O, and the highest one's 100% O.", "The structure's symmetry forbids piezoelectricity."]}, "run_times": {"this_property": ["r²SCAN DFPT Γ-point phonons, permittivity and Born charges with their ground state (20 atoms, 48 k-points, further k-points of its own for the field's response): 3.9 min on 4 vCPUs (Intel Xeon 6975P-C)."]}}